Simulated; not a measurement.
{"material": "ZrO2 with Ba on 6.25% of the cation sites and compensating vacancies on 3.12% of the O sites, stress-free", "series": ["Fluorite oxides with 2 Ba on cation sites and 2 anion vacancies, in a cell of 32 formula units, stress-free: the host changes", "ZrO2 with 2 X on cation sites and 2 anion vacancies, in a cell of 32 formula units, stress-free: the element X changes", "ZrO2 with n Ba on cation sites and n anion vacancies, in a cell of 32 formula units, stress-free: the number n changes"], "method": "Plane-wave PAW DFT in our DFT code, with static nuclei, in a neutral periodic cell of 32 formula units, Zr30Ba2O62. Structures were searched with the learned potential PET-MAD, which also proposed the steps, and relaxed on r²SCAN+rVV10's forces at the k-point (¼, ¼, ¼). Values in r²SCAN, PBEsol and LDA are each relaxed again in that functional, on its own lattice, and HSE06's are single points on the r²SCAN+rVV10 structures. Energies, gaps and charges are taken on four k-points that include Γ, after a search for lower electronic states, which also tries spin in the main method, and in the others if the gap is narrow. A gap is between the last filled and the first empty level there, a defect's included. The smooth cutoff is centred at 570 eV, or 510 eV in HSE06. The cell's edges are free and its angles held, but for the monoclinic phase's own. The polar phase's long axis is a, its polar and spacer layers alternate along b, and its polar axis is c. Space groups are those of the pure oxides. Each phase was tested for a plateau by relaxing its atoms further, towards 0.001 eV/Å, and then its cell if they moved, and any fall of over 0.5 meV per formula unit was kept. The cations are in one fixed quasi-random arrangement. Coordinations are Hoppe's effective ones, with their weighted bond lengths. PET-MAD tried each compensating vacancy or guest anion on each site in turn, separately in each stress-free phase. With several such vacancies that reaches only a few of their arrangements, so a phase's lowest one may lie several to tens of meV per formula unit under the one that is given. The search for the tetragonal phase leans against forms in which Hf and Zr lose their eighth bond, and of two searches for a sevenfold phase, one that keeps it whole is preferred to one that half collapses. Two cells' levels are lined up by the mean electrostatic potential at their O atoms. There is no vibrational, surface or interface energy.", "known_errors": ["The checks against measurements give mean differences, for r²SCAN+rVV10 unless another method is named. Our marks were set beforehand. A value's is in brackets, and changes between compositions or stresses have to be within 50% of their size, with 80% going the right way.", "The polar phase's lattice constants, against measured ones of HfO2 with Ce, Y or Zr and of ZrO2: 0.6% off on 16 values (mark 1%). This met our marks.", "The HSE06 gap, against a film of Hf0.5Zr0.5O2: 6% too high on 1 value (mark 10%). This met our marks.", "The tetragonal phase's energy over the monoclinic's at 0 K, against the heats of that change in hot HfO2 and ZrO2: 28% too high on 2 values (mark 30%); the change is 98% off. This missed our marks.", "Whether the dopants with which one lab found a high remanent polarisation (Y, La, Sr, Ba, Nd, Sm and Er) favour polar over monoclinic HfO2, at 6.25%, more than those with a low one (Al, Ga, In, Mg, Co and Ni): 42 of 42 pairs go the right way. This met our marks. The order within either group wasn't tested.", "Which way HfO2's phases move with more Y, Sr, Ba, Mg or Ce, against experiment: 5 of 6 go the right way. This met our marks. The wrong one is Mg's.", "Other dopants weren't checked, nor the effects of vacancies or strain.", "VASP's r²SCAN+rVV10 differs by 6% on 23 energies (of 36 meV per formula unit on average).", "In undoped crystals, on 33 energies (of 47 meV per formula unit on average), the differences from the RPA are 6% for r²SCAN+rVV10, 33% for r²SCAN, 13% for PBEsol, 35% for LDA and 50% for HSE06.", "A doped cell's stress-free phases are searched twice, the second time harder. So a lower form may remain.", "Another quasi-random arrangement of the dopants changed 84 energies between phases by 24% on average, and 28 meV per formula unit at most."], "doubts": ["Some of these results are doubtful; see the notes after them."], "energy_over_the_polar_phase_meV_per_formula_unit": {"monoclinic (P2₁/c)": {"r²SCAN+rVV10": -11.0, "r²SCAN": -23.2, "PBEsol": -25.5, "LDA": -14.1, "HSE06": -32.5, "methods_agree_on_the_sign": "yes"}, "antipolar orthorhombic (Pbca)": {"r²SCAN+rVV10": -21.9, "r²SCAN": -19.0, "PBEsol": -18.7, "LDA": -20.2, "HSE06": -17.3, "methods_agree_on_the_sign": "yes"}, "tetragonal (P4₂/nmc)": {"r²SCAN+rVV10": -10.2, "r²SCAN": -8.6, "PBEsol": -11.6, "LDA": -23.6, "HSE06": -12.2, "methods_agree_on_the_sign": "yes"}}, "lowest_of_these": {"r²SCAN+rVV10": "antipolar", "r²SCAN": "monoclinic", "PBEsol": "monoclinic", "LDA": "tetragonal", "HSE06": "monoclinic"}, "r²SCAN+rVV10_over_the_polar_phase_in_two_other_quasi_random_arrangements_searched_once_meV_per_formula_unit": [{"monoclinic": -8.3, "antipolar": -46.3, "tetragonal": -15.4}, {"monoclinic": -0.9, "antipolar": -13.0, "tetragonal": -22.7}], "changes": {"from": "ZrO2, stress-free", "the monoclinic (P2₁/c) phase's energy over the polar phase's, in meV per formula unit": {"r²SCAN+rVV10": 23.2, "r²SCAN": 27.2, "PBEsol": 27.2, "LDA": 25.4, "HSE06": 30.2, "methods_agree_on_the_sign": "yes"}, "the antipolar orthorhombic (Pbca) phase's energy over the polar phase's, in meV per formula unit": {"r²SCAN+rVV10": -8.1, "r²SCAN": -9.0, "PBEsol": -7.5, "LDA": -7.0, "HSE06": -9.9, "methods_agree_on_the_sign": "yes"}, "the tetragonal (P4₂/nmc) phase's energy over the polar phase's, in meV per formula unit": {"r²SCAN+rVV10": -37.0, "r²SCAN": -39.0, "PBEsol": -37.6, "LDA": -33.7, "HSE06": -43.9, "methods_agree_on_the_sign": "yes"}, "the polar phase's gap, in eV": {"r²SCAN+rVV10": -0.25, "r²SCAN": -0.22, "PBEsol": -0.23, "LDA": -0.28, "HSE06": -0.31, "methods_agree_on_the_sign": "yes"}, "the polar phase's last filled and first empty levels, in eV": {"HSE06": [0.04, -0.27]}}, "phases": {"polar orthorhombic (Pca2₁)": {"search": "PET-MAD relaxed 331 starts, of which 167 kept this phase, and r²SCAN+rVV10 refined 3.", "r²SCAN+rVV10": {"a_b_c_A": [5.315, 5.056, 5.144], "volume_per_cation_site_A3": 34.56, "by_element": {"Ba": {"coordination": 6.8, "bond_A": 2.612, "bader_charge_e": 1.54}, "Zr": {"coordination": 6.5, "bond_A": 2.14, "bader_charge_e": 2.68}, "O": {"coordination": 3.2, "bond_A": 2.14, "bader_charge_e": -1.34}}, "mean_anion_shifts_from_fluorite_A": {"tetragonal_along_a": 0.359, "polar_along_c": 0.295, "antipolar_along_c": 0.295}, "rms_shift_from_the_pure_phase_A": 0.18}, "r²SCAN": {"a_b_c_A": [5.331, 5.072, 5.16]}, "PBEsol": {"a_b_c_A": [5.299, 5.049, 5.132]}, "LDA": {"a_b_c_A": [5.254, 5.012, 5.089]}, "gap_eV": {"r²SCAN+rVV10": 4.15, "r²SCAN": 4.18, "PBEsol": 3.64, "LDA": 3.62, "HSE06": 5.21}, "lowest_sites_found": [{"what": "anion vacancy", "bonded_sites": ["Ba", "Zr", "Zr"], "nearest_dopant_A": 2.0, "nearest_vacancy_A": 7.0}, {"what": "anion vacancy", "bonded_sites": ["Ba", "Zr", "Zr"], "nearest_dopant_A": 2.0, "nearest_vacancy_A": 7.0}]}, "monoclinic (P2₁/c)": {"search": "PET-MAD relaxed 171 starts, of which 169 kept this phase, and r²SCAN+rVV10 refined 12.", "r²SCAN+rVV10": {"a_b_c_A": [5.296, 5.109, 5.293], "angles_deg": [90.0, 90.0, 98.4], "volume_per_cation_site_A3": 35.42, "by_element": {"Ba": {"coordination": 5.8, "bond_A": 2.574, "bader_charge_e": 1.54}, "Zr": {"coordination": 6.5, "bond_A": 2.138, "bader_charge_e": 2.67}, "O": {"coordination": 3.3, "bond_A": 2.14, "bader_charge_e": -1.34}}}, "r²SCAN": {"a_b_c_A": [5.334, 5.138, 5.294], "angles_deg": [90.0, 90.0, 98.7]}, "PBEsol": {"a_b_c_A": [5.302, 5.114, 5.273], "angles_deg": [90.0, 90.0, 98.8]}, "LDA": {"a_b_c_A": [5.245, 5.067, 5.239], "angles_deg": [90.0, 90.0, 98.7]}, "gap_eV": {"r²SCAN+rVV10": 4.22, "r²SCAN": 4.18, "PBEsol": 3.65, "LDA": 3.68, "HSE06": 5.29}, "last_filled_and_first_empty_levels'_shifts_from_the_polar_phase_eV": {"HSE06": [-0.04, 0.04]}, "lowest_sites_found": [{"what": "anion vacancy", "bonded_sites": ["Ba", "Zr", "Zr"], "nearest_dopant_A": 2.1, "nearest_vacancy_A": 7.5}, {"what": "anion vacancy", "bonded_sites": ["Ba", "Zr", "Zr"], "nearest_dopant_A": 2.1, "nearest_vacancy_A": 7.5}]}, "antipolar orthorhombic (Pbca)": {"search": "PET-MAD relaxed 171 starts, of which 168 kept this phase, and r²SCAN+rVV10 refined 2.", "r²SCAN+rVV10": {"a_b_c_A": [5.305, 5.029, 5.15], "volume_per_cation_site_A3": 34.35, "by_element": {"Ba": {"coordination": 7.1, "bond_A": 2.637, "bader_charge_e": 1.54}, "Zr": {"coordination": 6.5, "bond_A": 2.141, "bader_charge_e": 2.68}, "O": {"coordination": 3.2, "bond_A": 2.141, "bader_charge_e": -1.34}}}, "r²SCAN": {"a_b_c_A": [5.316, 5.049, 5.166]}, "PBEsol": {"a_b_c_A": [5.29, 5.023, 5.137]}, "LDA": {"a_b_c_A": [5.252, 4.981, 5.092]}, "gap_eV": {"r²SCAN+rVV10": 4.21, "r²SCAN": 4.22, "PBEsol": 3.69, "LDA": 3.68, "HSE06": 5.32}, "last_filled_and_first_empty_levels'_shifts_from_the_polar_phase_eV": {"HSE06": [-0.1, 0.0]}, "lowest_sites_found": [{"what": "anion vacancy", "bonded_sites": ["Ba", "Zr", "Zr"], "nearest_dopant_A": 2.0, "nearest_vacancy_A": 6.6}, {"what": "anion vacancy", "bonded_sites": ["Ba", "Zr", "Zr"], "nearest_dopant_A": 2.0, "nearest_vacancy_A": 6.6}]}, "tetragonal (P4₂/nmc)": {"search": "PET-MAD relaxed 251 starts, of which 194 kept this phase, and r²SCAN+rVV10 refined 18.", "r²SCAN+rVV10": {"a_b_c_A": [5.142, 5.124, 5.222], "volume_per_cation_site_A3": 34.4, "by_element": {"Ba": {"coordination": 8.2, "bond_A": 2.647, "bader_charge_e": 1.55}, "Zr": {"coordination": 6.6, "bond_A": 2.148, "bader_charge_e": 2.69}, "O": {"coordination": 3.3, "bond_A": 2.153, "bader_charge_e": -1.35}}, "rms_shift_from_the_pure_phase_A": 0.34, "share_of_Hf_and_Zr_with_eight_bonds_of_those_that_vacancies_allow": 0.53}, "r²SCAN": {"a_b_c_A": [5.154, 5.137, 5.25]}, "PBEsol": {"a_b_c_A": [5.129, 5.112, 5.204]}, "LDA": {"a_b_c_A": [5.089, 5.073, 5.138]}, "gap_eV": {"r²SCAN+rVV10": 4.18, "r²SCAN": 4.2, "PBEsol": 3.68, "LDA": 3.67, "HSE06": 5.32}, "last_filled_and_first_empty_levels'_shifts_from_the_polar_phase_eV": {"HSE06": [0.08, 0.19]}, "lowest_sites_found": [{"what": "anion vacancy", "bonded_sites": ["Ba", "Zr", "Zr", "Zr"], "nearest_dopant_A": 2.1, "nearest_vacancy_A": 5.8}, {"what": "anion vacancy", "bonded_sites": ["Zr", "Zr", "Zr", "Zr"], "nearest_dopant_A": 4.3, "nearest_vacancy_A": 5.8}]}, "non-polar orthorhombic (Pbcn)": {"search": "PET-MAD relaxed 403 starts, of which 40 kept this phase, and r²SCAN+rVV10 refined 6.", "not_found": "In r²SCAN+rVV10 it relaxed to a structure nearer to the polar phase. It ended 0.18 Å rms from the pure polar phase, with 0 atoms over 0.7 Å from its sites, and 10% of the way to another variant of it. That end lies at +0.0 meV per formula unit from the polar phase."}}, "r²SCAN+rVV10_structure_of_the_polar_phase": {"cell_A": [[10.631, 0.0, 0.0], [0.0, 10.112, 0.0], [0.0, 0.0, 10.287]], "fractional_positions": {"Ba": "0.9923 0.9672 0.9923; 0.2564 0.4712 0.2399", "Zr": "0.0193 0.0127 0.4962; 0.9805 0.2444 0.2465; 0.9807 0.2470 0.7515; 0.0111 0.5210 0.0015; 0.0190 0.5083 0.4997; 0.9902 0.7405 0.2600; 0.9896 0.7339 0.7296; 0.2330 0.0199 0.2556; 0.2356 0.0071 0.7454; 0.2543 0.2337 0.9794; 0.2659 0.2395 0.5093; 0.2328 0.5111 0.7506; 0.2695 0.7472 0.0005; 0.2696 0.7435 0.4976; 0.5126 0.0159 0.0046; 0.5189 0.0098 0.5037; 0.5019 0.2363 0.2618; 0.4855 0.2451 0.7530; 0.5089 0.5109 0.9960; 0.5149 0.5152 0.4991; 0.4845 0.7483 0.2525; 0.4843 0.7444 0.7498; 0.7418 0.0121 0.2474; 0.7352 0.0136 0.7478; 0.7621 0.2479 0.0007; 0.7701 0.2442 0.5011; 0.7358 0.5126 0.2572; 0.7331 0.5116 0.7525; 0.7456 0.7372 0.0133; 0.7653 0.7466 0.5037", "O": "0.1451 0.1657 0.1330; 0.1194 0.1588 0.3774; 0.1316 0.1447 0.6241; 0.1205 0.1562 0.8649; 0.0386 0.4153 0.1730; 0.1802 0.4090 0.4698; 0.0608 0.4208 0.6953; 0.1854 0.4207 0.9470; 0.1162 0.6793 0.1125; 0.1177 0.6475 0.3797; 0.1354 0.6479 0.6221; 0.1132 0.6523 0.8682; 0.0661 0.9236 0.2345; 0.1942 0.9237 0.4512; 0.0632 0.9133 0.6932; 0.2065 0.9104 0.9200; 0.3861 0.1396 0.1246; 0.3727 0.1121 0.3748; 0.3881 0.1098 0.6257; 0.3681 0.1043 0.8720; 0.4251 0.3492 0.4229; 0.3143 0.3375 0.6933; 0.4259 0.3444 0.9310; 0.3952 0.6306 0.1149; 0.3796 0.6201 0.3810; 0.3822 0.6055 0.6266; 0.3640 0.6112 0.8726; 0.3231 0.8616 0.1747; 0.4351 0.8516 0.4268; 0.3225 0.8417 0.6771; 0.4499 0.8457 0.9271; 0.6342 0.1446 0.1280; 0.6244 0.1421 0.3795; 0.6352 0.1503 0.6274; 0.6101 0.1439 0.8796; 0.5333 0.4107 0.1779; 0.6744 0.4064 0.4264; 0.5664 0.4148 0.6830; 0.6784 0.4158 0.9295; 0.6302 0.6374 0.1324; 0.6196 0.6496 0.3786; 0.6346 0.6463 0.6286; 0.6134 0.6467 0.8778; 0.5773 0.9082 0.1736; 0.6875 0.9111 0.4275; 0.5711 0.9106 0.6772; 0.7084 0.9156 0.9322; 0.8747 0.1215 0.1288; 0.8701 0.1060 0.3764; 0.8856 0.1097 0.6224; 0.8526 0.1299 0.8642; 0.7977 0.3442 0.1831; 0.9288 0.3464 0.4258; 0.8143 0.3483 0.6735; 0.9222 0.3610 0.9232; 0.8733 0.6092 0.1257; 0.8650 0.6107 0.3758; 0.8812 0.6027 0.6243; 0.8681 0.6486 0.8792; 0.8285 0.8486 0.1712; 0.9373 0.8358 0.4505; 0.8200 0.8443 0.6864"}}, "notes_on_the_results": {"doubts": ["The cell that is listed as tetragonal is so only on average. It has distorted with the cell's own period, and only 53% of the Hf and Zr that could have eight bonds keep them. An undistorted tetragonal phase would lie higher."]}, "run_times": ["one phase's search with PET-MAD, and its r²SCAN+rVV10 relaxations in our DFT code, 15 runs (94 atoms): 870 to 4,050 s each on 4 vCPUs (AMD EPYC).", "one phase's search with PET-MAD, and its r²SCAN+rVV10 relaxations in our DFT code, 5 runs (94 atoms): 1,578 to 6,346 s each on 8 vCPUs (AMD EPYC).", "tighter r²SCAN+rVV10 relaxations of the phases in our DFT code, 12 runs (94 atoms): 65 to 283 s each on 8 vCPUs (Intel Xeon).", "r²SCAN+rVV10 single points in our DFT code, with a search for lower electronic states and Bader charges (94 atoms): 803 s on 8 vCPUs (AMD EPYC).", "the phases, bands and saddle relaxed again in r²SCAN, in our DFT code, with steps from PET-MAD (94 atoms): 1,007 s on 4 vCPUs (AMD EPYC).", "tighter r²SCAN relaxations of the phases in our DFT code (94 atoms): 322 s on 8 vCPUs (Intel Xeon).", "r²SCAN single points in our DFT code, with a search for lower electronic states (94 atoms): 518 s on 8 vCPUs (AMD EPYC).", "the phases, bands and saddle relaxed again in PBEsol, in our DFT code, with steps from PET-MAD (94 atoms): 561 s on 4 vCPUs (AMD EPYC).", "tighter PBEsol relaxations of the phases in our DFT code (94 atoms): 299 s on 8 vCPUs (Intel Xeon).", "PBEsol single points in our DFT code, with a search for lower electronic states (94 atoms): 92 s on 8 vCPUs (AMD EPYC).", "the phases, bands and saddle relaxed again in LDA, in our DFT code, with steps from PET-MAD (94 atoms): 858 s on 4 vCPUs (AMD EPYC).", "tighter LDA relaxations of the phases in our DFT code (94 atoms): 141 s on 8 vCPUs (Intel Xeon).", "LDA single points in our DFT code, with a search for lower electronic states (94 atoms): 70 s on 8 vCPUs (AMD EPYC).", "HSE06 single points in our DFT code, with a search for lower electronic states (94 atoms): 56 s on one H200.", "r²SCAN+rVV10 single points in our DFT code, with a search for lower electronic states, 2 runs (94 atoms): 113 to 121 s each on 8 vCPUs (AMD EPYC)."]}